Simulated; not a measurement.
{"material": "Pm-3m VRh₃(111) on R-3m Pt₂Te₃(0001)", "family": "joints between two conductors", "design": {"substrate": "Pt2Te3", "film": "VRh3", "fit": 1}, "method": "One abrupt interface between two stoichiometric slabs in vacuum, at 0 K, with the film strained to the substrate. Each crystal was relaxed beforehand in r²SCAN+rVV10 in VASP. The learned potential PET-MAD ranked its faces and endings, and with D3 chose the arrangement, and but for a ferromagnet set the film's thinning and inner displacements and each slab's far face, which DFT holds as they are. r²SCAN+rVV10 in our DFT code (PAW, 480 eV, dipole correction) relaxed up to 6 Å on each side of the interface, and the same atoms of each slab alone, for up to three pairs of endings. The values are those of the pair with the highest work of separation less what its two cuts cost in the potential.", "check_against_measurements": {"summary": "The works were compared with published values for 30 pairs. The 6 pairs of solid elements, whose values rest on estimated surface energies, were 0.27 J/m² off (root mean square), but the 24 of a metal on a carbide, nitride or boride, mostly measured as liquid drops and then raised by 28% (the median by which the solid metals' calculated surface energies exceed their liquids' measured surface tensions), were 1.3 J/m² too high on average, and their differences hardly beat predicting none (1.15 against 1.26 J/m²). The work functions of 41 faces, nearly all of elements, were 0.31 eV off, and 0.11 eV too low on average. Works between other compounds, and the distance, are unchecked. About a fifth of the library was added after this comparison: most of its magnets, ordered alloys and semimetals, every crystal of over 24 atoms, and those with Pr, Nd or a noble gas.", "properties": {"work of separation": {"bar": "missed, with an error in a change of 1.18 J/m², against a bar of 0.45 and 1.44 for predicting no change", "least_change_taken_as_resolved": "1.45 J/m²"}, "contact potential": {"bar": "missed, with an error in a change of 0.41 eV, against a bar of 0.30 and 0.82 for predicting no change", "least_change_taken_as_resolved": "0.45 eV"}}}, "warnings": ["Nothing tests whether the two crystals would react, or whether this interface could be grown. Other faces, endings or oxygen contents can give very different values."], "substrate": {"formula": "Pt2Te3", "space_group": "R-3m", "lattice_lengths_A": [4.014, 4.014, 51.778], "face": "(0001)", "cells_in_the_ending": 1, "outer_planes_before_relaxing": "Te, Pt at 1.4 Å, Te at 2.7 Å", "bare_work_function_eV": 4.68}, "film": {"formula": "VRh3", "space_group": "Pm-3m", "lattice_lengths_A": [3.769, 3.769, 3.769], "face": "(111)", "cells_in_the_ending": 1, "outer_planes_before_relaxing": "VRh₃, VRh₃ at 2.2 Å", "bare_work_function_eV": 5.18}, "fit": "4 cells of VRh₃(111) on 7 of Pt₂Te₃(0001), with [1-10] along [41-50], in 97.7 Å² and 166 atoms; the film is strained by −0.4% and −0.4% in the plane and +0.4% along its normal", "values": {"work_of_separation_J_per_m2": 2.04, "shortest_distance_across_A": 2.54, "contact_potential_eV": 0.5}, "standard_errors": {}, "definitions": {"work_of_separation_J_per_m2": "The energy to part the interface into two relaxed slabs, with the film still strained.", "shortest_distance_across_A": "The shortest distance between an atom of the substrate and one of the film.", "contact_potential_eV": "The film's work function less the substrate's, on the bare faces that join."}, "search": ["the learned potential PET-MAD, with D3's dispersion, relaxed 32 placings, and has a work of separation of 2.14 J/m² for this one", "Pt₂Te₃ ends, before relaxing and in one cell of its face, in Te, Pt at 1.4 Å, Te at 2.7 Å", "VRh₃ ends, before relaxing and in one cell of its face, in VRh₃, VRh₃ at 2.2 Å"], "other_endings": [], "bonding": "shortest distance across 2.54 Å (Rh–Te, the film's atom first); contacts within 1.17 times their covalent radii and 0.7 Å of both atoms' shortest: Rh–Te 12.3 per nm² at 2.54–2.99 Å, V–Te 3.1 per nm² at 2.74 Å", "structure": {"cell_A": [[-2.007, 10.428, 0.0], [-8.027, -6.952, 0.0], [0.0, 0.0, 40.96]], "symbols": "Te Pt Te Te Pt Pt Te Te Pt Te Te Pt Te Te Pt Pt Te Te Pt Te Te Pt Te Te Pt Pt Te Te Pt Te Te Pt Te Te Pt Pt Te Te Pt Te Te Pt Te Te Pt Pt Te Te Pt Te Te Pt Te Te Pt Pt Te Te Pt Te Te Pt Te Te Pt Pt Te Te Pt Te V Rh Rh Rh V Rh Rh Rh V Rh Rh Rh V Rh Rh Rh V Rh Rh Rh V Rh Rh Rh V Rh Rh Rh V Rh Rh Rh V Rh Rh Rh V Rh Rh Rh V Rh Rh Rh V Rh Rh Rh V Rh Rh Rh V Rh Rh Rh V Rh Rh Rh V Rh Rh Rh V Rh Rh Rh V Rh Rh Rh V Rh Rh Rh V Rh Rh Rh V Rh Rh Rh V Rh Rh Rh V Rh Rh Rh V Rh Rh Rh", "substrate_atoms": 70, "positions_from_the_learned_potential_A": [[-6.03, -1.16, 6.51], [-4.02, -2.32, 7.91], [-6.03, -3.48, 9.28], [-6.02, -1.16, 11.98], [-4.01, -2.32, 13.18], [-4.01, -0.0, 14.65], [-6.02, -1.16, 15.86], [-4.04, -2.34, 18.49], [-6.02, -3.47, 19.92], [-6.1, -1.15, 21.39], [-8.04, 2.31, 6.51], [-6.03, 1.15, 7.91], [-8.04, -0.0, 9.28], [-8.03, 2.32, 11.98], [-6.02, 1.16, 13.18], [-6.02, 3.48, 14.65], [-8.03, 2.32, 15.86], [-6.0, 1.15, 18.46], [-8.02, 0.02, 19.81], [-8.03, 2.36, 21.16], [-4.02, 2.31, 6.51], [-2.02, 1.15, 7.91], [-4.02, -0.0, 9.28], [-4.01, 2.32, 11.98], [-2.01, 1.16, 13.18], [-2.01, 3.48, 14.65], [-4.01, 2.32, 15.86], [-2.0, 1.19, 18.46], [-4.03, -0.0, 19.82], [-4.01, 2.32, 21.35], [-6.03, 5.79, 6.51], [-4.02, 4.63, 7.91], [-6.03, 3.47, 9.28], [-6.02, 5.79, 11.98], [-4.01, 4.63, 13.18], [-4.01, 6.95, 14.65], [-6.02, 5.79, 15.86], [-4.04, 4.63, 18.46], [-6.02, 3.49, 19.82], [-5.97, 5.86, 21.4], [-8.04, -4.64, 6.51], [-8.04, 4.63, 7.91], [-0.01, -0.0, 9.28], [-8.03, -4.63, 11.98], [-8.03, 4.63, 13.18], [-6.02, -3.48, 14.65], [-8.03, -4.63, 15.86], [-8.03, 4.67, 18.49], [-0.02, 0.0, 19.81], [-8.0, -4.71, 21.39], [-2.02, 5.79, 6.51], [-8.04, -2.32, 7.91], [-2.02, 3.47, 9.28], [-2.01, 5.79, 11.98], [-8.03, -2.32, 13.18], [-8.03, -0.0, 14.65], [-2.01, 5.79, 15.86], [-7.99, -2.33, 18.49], [-2.0, 3.47, 19.82], [-1.97, 5.78, 21.16], [-2.02, -1.16, 6.51], [-2.02, 8.11, 7.91], [-4.02, 6.95, 9.28], [-2.01, -1.16, 11.98], [-2.01, 8.11, 13.18], [-0.0, -0.0, 14.65], [-2.01, -1.16, 15.86], [-2.01, 8.11, 18.41], [-4.01, 6.94, 19.81], [-2.04, -1.18, 21.16], [-3.0, 5.23, 34.29], [-4.0, -1.74, 34.45], [-5.5, 6.12, 34.45], [-3.53, 7.83, 34.45], [-5.01, 7.55, 32.42], [-2.0, 4.06, 32.28], [-2.5, 6.68, 32.28], [-4.52, 4.94, 32.28], [-6.01, 4.65, 30.06], [-4.01, 6.38, 30.12], [-3.5, 3.78, 30.12], [-4.51, -3.17, 30.12], [-3.0, 5.22, 28.05], [-4.01, -1.73, 27.95], [-5.51, 6.09, 27.95], [-3.51, 7.85, 27.95], [-5.02, 7.54, 25.63], [-2.01, 4.09, 25.79], [-2.53, 6.68, 25.78], [-4.51, 4.93, 25.77], [-6.03, 4.6, 23.8], [-4.05, 6.38, 23.58], [-2.46, -1.43, 23.63], [-4.51, -3.12, 23.6], [-1.99, 0.01, 34.29], [-5.0, 3.47, 34.45], [-4.5, 0.9, 34.45], [-2.53, 2.62, 34.45], [-4.01, 2.33, 32.42], [-3.0, 9.28, 32.28], [-1.5, 1.47, 32.28], [-3.51, -0.28, 32.28], [-5.0, -0.57, 30.06], [-3.0, 1.17, 30.12], [-2.5, -1.43, 30.12], [-5.52, 2.04, 30.12], [-2.0, 0.01, 28.05], [-5.01, 3.49, 27.94], [-4.51, 0.88, 27.94], [-2.5, 2.61, 27.94], [-4.01, 2.33, 25.6], [-2.99, 9.3, 25.78], [-1.51, 1.46, 25.77], [-3.49, -0.29, 25.8], [-4.96, -0.57, 23.8], [-3.02, 1.16, 23.58], [-3.49, 3.77, 23.57], [-5.51, 2.06, 23.57], [-7.01, 1.75, 34.29], [-8.01, -5.22, 34.45], [-9.52, 2.64, 34.45], [-7.55, 4.36, 34.45], [-9.03, 4.07, 32.42], [-6.01, 0.59, 32.28], [-6.52, 3.21, 32.28], [-8.53, 1.46, 32.28], [-1.99, 8.12, 30.06], [-8.02, 2.91, 30.12], [-7.52, 0.3, 30.12], [-0.5, 0.3, 30.12], [-7.02, 1.75, 28.05], [-8.02, -5.21, 27.95], [-9.51, 2.62, 27.95], [-7.52, 4.36, 27.94], [-9.03, 4.07, 25.63], [-6.01, 0.59, 25.76], [-6.53, 3.18, 25.8], [-8.51, 1.43, 25.78], [-2.0, 8.11, 23.83], [-8.04, 2.87, 23.64], [-6.47, -4.94, 23.6], [-0.48, 0.34, 23.58], [-6.01, -3.46, 34.29], [-9.01, -0.01, 34.45], [-8.51, -2.57, 34.45], [-6.54, -0.86, 34.45], [-8.03, -1.14, 32.42], [-7.01, 5.8, 32.28], [-5.51, -2.01, 32.28], [-7.53, -3.75, 32.28], [-0.99, 2.91, 30.06], [-7.02, -2.31, 30.12], [-6.51, -4.91, 30.12], [-1.5, 5.52, 30.12], [-6.01, -3.47, 28.05], [-9.03, 0.0, 27.95], [-8.52, -2.6, 27.94], [-6.52, -0.85, 27.95], [-8.02, -1.14, 25.63], [-7.02, 5.81, 25.78], [-5.52, -2.02, 25.78], [-7.52, -3.76, 25.78], [-1.02, 2.94, 23.8], [-7.07, -2.33, 23.6], [-7.5, 0.27, 23.57], [-1.53, 5.55, 23.63]], "relaxed_positions_A": [[-6.03, -1.16, 6.51], [-4.02, -2.32, 7.91], [-6.03, -3.48, 9.28], [-6.02, -1.16, 11.98], [-4.01, -2.32, 13.18], [-4.01, 0.0, 14.65], [-6.02, -1.16, 15.86], [-4.06, -2.32, 18.49], [-6.02, -3.47, 19.91], [-6.14, -1.14, 21.38], [-8.04, 2.31, 6.51], [-6.03, 1.15, 7.91], [-8.04, -0.0, 9.28], [-8.03, 2.32, 11.98], [-6.02, 1.16, 13.18], [-6.02, 3.48, 14.65], [-8.03, 2.32, 15.86], [-6.01, 1.15, 18.47], [-8.04, 0.02, 19.81], [-8.02, 2.35, 21.15], [-4.02, 2.31, 6.51], [-2.02, 1.15, 7.91], [-4.02, -0.0, 9.28], [-4.01, 2.32, 11.98], [-2.01, 1.16, 13.18], [-2.01, 3.48, 14.65], [-4.01, 2.32, 15.86], [-2.01, 1.19, 18.48], [-4.03, 0.0, 19.84], [-4.02, 2.33, 21.38], [-6.03, 5.79, 6.51], [-4.02, 4.63, 7.91], [-6.03, 3.47, 9.28], [-6.02, 5.79, 11.98], [-4.01, 4.63, 13.18], [-4.01, 6.95, 14.65], [-6.02, 5.79, 15.86], [-4.04, 4.63, 18.47], [-6.02, 3.5, 19.84], [-5.96, 5.9, 21.38], [-8.04, -4.64, 6.51], [-8.04, 4.63, 7.91], [-0.01, -0.0, 9.28], [-8.03, -4.63, 11.98], [-8.03, 4.63, 13.18], [-6.02, -3.48, 14.65], [-8.03, -4.63, 15.86], [-8.02, 4.67, 18.49], [-0.01, -0.0, 19.82], [-7.97, -4.72, 21.38], [-2.02, 5.79, 6.51], [-8.04, -2.32, 7.91], [-2.02, 3.47, 9.28], [-2.01, 5.79, 11.98], [-8.03, -2.32, 13.18], [-8.03, 0.0, 14.65], [-2.01, 5.79, 15.86], [-8.01, -2.34, 18.49], [-2.0, 3.48, 19.84], [-1.99, 5.79, 21.15], [-2.02, -1.16, 6.51], [-2.02, 8.11, 7.91], [-4.02, 6.95, 9.28], [-2.01, -1.16, 11.98], [-2.01, 8.11, 13.18], [0.0, 0.0, 14.65], [-2.01, -1.16, 15.86], [-2.02, 8.12, 18.4], [-4.01, 6.96, 19.81], [-2.04, -1.16, 21.15], [-3.0, 5.22, 34.31], [-4.0, -1.75, 34.47], [-5.51, 6.11, 34.47], [-3.53, 7.83, 34.47], [-5.02, 7.54, 32.44], [-2.0, 4.06, 32.31], [-2.5, 6.68, 32.31], [-4.52, 4.93, 32.31], [-6.01, 4.64, 30.08], [-4.01, 6.38, 30.14], [-3.51, 3.78, 30.14], [-4.51, -3.18, 30.14], [-3.01, 5.23, 28.06], [-4.01, -1.73, 27.97], [-5.51, 6.1, 27.96], [-3.51, 7.84, 27.97], [-5.02, 7.52, 25.62], [-2.0, 4.07, 25.82], [-2.53, 6.68, 25.8], [-4.51, 4.92, 25.79], [-6.02, 4.61, 23.8], [-4.04, 6.37, 23.6], [-2.47, -1.43, 23.63], [-4.51, -3.14, 23.6], [-2.0, 0.01, 34.31], [-5.0, 3.47, 34.47], [-4.5, 0.9, 34.47], [-2.53, 2.61, 34.47], [-4.01, 2.33, 32.44], [-3.0, 9.27, 32.31], [-1.5, 1.46, 32.31], [-3.51, -0.28, 32.31], [-5.01, -0.57, 30.08], [-3.0, 1.16, 30.14], [-2.5, -1.44, 30.14], [-5.52, 2.04, 30.14], [-2.0, 0.02, 28.06], [-5.01, 3.49, 27.97], [-4.51, 0.88, 27.97], [-2.5, 2.61, 27.97], [-4.01, 2.32, 25.63], [-2.99, 9.29, 25.79], [-1.51, 1.46, 25.8], [-3.5, -0.3, 25.82], [-4.97, -0.55, 23.8], [-3.03, 1.16, 23.62], [-3.5, 3.75, 23.62], [-5.51, 2.05, 23.62], [-7.01, 1.75, 34.31], [-8.01, -5.22, 34.47], [-9.52, 2.64, 34.47], [-7.55, 4.35, 34.47], [-9.03, 4.07, 32.44], [-6.01, 0.58, 32.31], [-6.52, 3.2, 32.31], [-8.53, 1.46, 32.31], [-2.0, 8.12, 30.08], [-8.02, 2.9, 30.14], [-7.52, 0.3, 30.14], [-0.5, 0.3, 30.14], [-7.01, 1.75, 28.07], [-8.02, -5.21, 27.96], [-9.51, 2.61, 27.97], [-7.52, 4.36, 27.97], [-9.03, 4.07, 25.63], [-6.01, 0.58, 25.79], [-6.53, 3.19, 25.82], [-8.52, 1.42, 25.79], [-2.0, 8.12, 23.84], [-8.03, 2.87, 23.64], [-6.48, -4.95, 23.6], [-0.48, 0.32, 23.61], [-6.01, -3.46, 34.31], [-9.01, -0.01, 34.47], [-8.52, -2.58, 34.47], [-6.54, -0.86, 34.47], [-8.03, -1.15, 32.44], [-7.02, 5.8, 32.31], [-5.51, -2.01, 32.31], [-7.53, -3.76, 32.31], [-0.99, 2.91, 30.08], [-7.02, -2.31, 30.14], [-6.52, -4.91, 30.14], [-1.5, 5.51, 30.14], [-6.01, -3.46, 28.07], [-9.03, -0.0, 27.97], [-8.52, -2.6, 27.97], [-6.52, -0.86, 27.96], [-8.01, -1.16, 25.63], [-7.02, 5.8, 25.78], [-5.52, -2.02, 25.78], [-7.52, -3.76, 25.78], [-1.02, 2.93, 23.8], [-7.06, -2.33, 23.6], [-7.5, 0.27, 23.61], [-1.53, 5.53, 23.63]], "largest_force_eV_per_A": 0.009}, "run_times": ["structure search with the learned potential PET-MAD and D3 (166 atoms): 259 s on 16 vCPUs (AMD EPYC).", "r²SCAN+rVV10 relaxation of a slab in our DFT code, 3 runs (70 to 166 atoms): 48 to 627 s each on 16 vCPUs (AMD EPYC, Intel Xeon).", "r²SCAN+rVV10 single point of a slab in our DFT code (166 atoms): 360 s on 60 vCPUs (AMD EPYC).", "r²SCAN+rVV10 single point of a slab in our DFT code, 2 runs (70 to 96 atoms): 77 to 276 s each on 16 vCPUs (Intel Xeon)."]}